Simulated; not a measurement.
{"formula": "LaZn2InAl", "space_group": "I-4m2", "property": "surface energy and work function", "of": {"face": "(1 0 1)", "terminations": ["half a plane of La, with In at 1.01 Å beneath it as cut", "half a plane of La, with Al at 1.01 Å beneath it as cut"]}, "method": {"name": "r²SCAN on a slab", "program": "dft", "known_error": "In our r²SCAN tests, work functions were 0.2 eV too low on average and up to 0.7 (37 faces of 16 crystals), and five elements' mean surface energies within 21% of measurement; compounds' are untested."}, "notes": ["The surface stress is rough: in our test on one face of a metal, it went from 0.8 to 1.9 N/m with the mesh and the thickness.", "The cut leaves half of one plane on each side, and a face that ends in a whole plane can have very different values.", "The cut breaks 15.3 La–Zn (3.30 Å), 7.7 In–Al (3.07 Å), 7.7 La–Al (3.55 Å), 7.7 La–In (3.55 Å), 3.8 Zn–Al (2.69 Å) and 3.8 Zn–In (2.69 Å) bonds per nm², for the two new faces together.", "The slab's two sides differ, so its energy and stress are their means, and any pair of numbers is in the order of the terminations.", "The slab is bare and stoichiometric. A learned potential (PET-OMat) chose its cut and starting positions, from which r²SCAN relaxed it, with its middle held. A reconstruction may have been missed, and no other thickness was tried."], "values": {"mean_surface_energy_J_per_m2": 1.26, "work_function_eV": [3.23, 3.15], "mean_tensile_surface_stress_averaged_over_directions_N_per_m": 0.9, "outer_atoms_move_out_from_slab_middle_A": [{"La": -0.23}, {"La": -0.22}]}, "structure": {"cell": {"a": 4.336, "c": 11.247}, "sites": [["La", "2a", 0, 0, 0], ["Zn", "4e", 0, 0, 0.3919], ["In", "2c", 0, 0.5, 0.25], ["Al", "2d", 0, 0.5, 0.75]], "relaxed_in": "r²SCAN", "starting_structure": "a calculated one from the Open Quantum Materials Database", "slab": {"atoms": 40, "thickness_A": 16.2, "surface_cell": {"a": 4.34, "b": 12.05, "gamma": 90.0}}}, "ground_state": {"method": "r²SCAN", "program": "dft", "energy_above_hull_meV_per_atom": 16, "magnetic_order": "none"}, "notes_on_the_results": {"notes": ["Another cut of this face gives 1.27 J/m², as the mean of its two sides."]}, "run_times": {"this_property": ["The learned potential PET-OMat, first guess at the structure, which DFT may not use (5 atoms): 9 s on 4 vCPUs (Intel Xeon).", "The learned potential PET-OMat, screening and relaxations of candidate slabs, 3 runs (at most 112 atoms): from 32 s (1 face) to 2.5 min (12 faces) on 16 vCPUs, summing to 3.8 min.", "r²SCAN relaxation in a fixed cell, 6 runs (cell with vacuum): from 42 s (15 atoms, 81 k-points, 4 steps) to 3.5 min (40 atoms, 27 k-points, 5 steps) on 16 vCPUs (Intel Xeon), summing to 9.6 min.", "r²SCAN single point, 8 runs: from 35 s (15 atoms, 169 k-points, cell with vacuum) to 3.1 min (40 atoms, 65 k-points, cell with vacuum) on 16 vCPUs (Intel Xeon), summing to 11 min.", "r²SCAN single point, 3 runs (5 atoms): from 60 s (2,028 k-points) to 1.9 min (2,025 k-points) on 4 vCPUs (Intel Xeon), summing to 4.3 min.", "Together these used 6.7 vCPU-hours.", "These runs were for 6 cuts of its faces together."]}}